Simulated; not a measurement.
{"conductor": "Ru2Al3 (Os2Al3 type)", "grain_boundary": "asymmetric 70° boundary (1 0 1)/(-5 -1 -2)", "series": ["Asymmetric high-angle grain boundaries in Ru2Al3 (Os2Al3 type)"], "method_of_the_energies": "Plane-wave PAW DFT in our DFT code, at 0 K, without vibrations or spin–orbit coupling. The periodic cell has 260 atoms, and two boundaries about 16 Å apart, which an inversion makes alike. r²SCAN relaxed its atoms (to 0.015 eV/Å, on a coarser mesh, and without the program's test for saddles) and its third vector. The energies are single points on a mesh of 18 k-points in the whole zone, in a single layer along the normal, with a Gaussian smearing of 0.15 eV extrapolated to none, and with the search for lower electronic states on. Those in PBEsol and RPBE are on r²SCAN's structures, scaled evenly to each method's own bulk volume. The plane waves fade out smoothly around 450 eV in r²SCAN, 450 eV in PBEsol and 450 eV in RPBE. The boundary's energy is the excess over the perfect crystal, strained as each grain is, on the same k-points in the plane, so that much of their error cancels.", "method_of_the_resistance": "Landauer transmission at zero bias between two semi-infinite perfect crystals, from plane-wave PAW DFT in our DFT code, in r²SCAN, PBEsol and LAK (the meta-GGA of Lebeda, Aschebrock and Kümmel), all on one structure. The junction's potential comes from a slab of 383 atoms, with about 15 Å or more of each crystal, k-points that span 38 Å or more, a Gaussian smearing of 0.1 eV and no search for lower electronic states. Each crystal's potential comes from a bulk run of its own. The plane waves fade out smoothly around 450 eV in r²SCAN, 360 eV in PBEsol and 570 eV in LAK. The conductance per area, G, is averaged over the electrons' energies at 300 K, with the atoms at rest, and is summed over 50 inequivalent k-points in r²SCAN, on a fixed mesh of 12×8. With G₁ and G₂ the perfect crystals' ballistic conductances, the specific resistance is 1/G − (1/G₁ + 1/G₂)/2, a formula that takes the arriving electrons' directions to be randomised. 1 fΩ m² is 10⁻¹⁵ Ω m². The junction is one boundary of the periodic cell, cut midway to the next on each side, and not relaxed again. The program's second, refined self-consistent run was left out.", "structure_found_by": "Learned potentials only proposed the structures. 4 independent searches, and one more from their best, made 13,848 trials on the learned NEP89 and PET-MAD-XS, many with annealing, that varied the grains' slide and the boundary's number of atoms, and exchanged unlike atoms, at the crystal's own composition. The learned PET-MAD ranked the best, and another learned potential annealed the lowest again. r²SCAN relaxed 17 candidates, and this is the lowest that ended soundly, as the relaxation's mesh ranked them. No larger repeat was tried, and the search kept the boundary to a layer about 10 Å thick.", "tests": "These tests began from our usual meshes, which have a single layer of k-points along the normal. We tested one randomly drawn high-angle boundary in each of nine conductors, in r²SCAN. Grains about 1.7 times as thick changed the energy by at most 3%. Outside MoSi2, they changed the resistance by 4% in Cu and by under 2% in the rest. In six, 18 Å of each crystal in place of 11, and a finer sum over k-points, each changed the resistance by under 1%. MoSi2's changed by 7% with a longer slab and by 2% with a finer sum. Searches twice as long, from other seeds, changed the energy by at most 1.9% for eight boundaries in elemental metals and eight in compounds, but two of their resistances by 5 and 9%. For one boundary each in CoAl, RhAl, IrAl, NiSi and NiSi2, 22 Å of each crystal in place of 15 changed the resistance by at most 0.4%, though a crystal's potential had strayed by up to 0.5 eV. On 15 ordered grain boundaries in 11 conductors, 25 Å of each crystal in the slab changed the resistance by at most 0.5%. As a second code, SIESTA with TBtrans repeated 21 of our smaller general boundaries and faults in PBEsol, on the same structures and by the same formula. Of those, 9 had guests, and all were drawn at random. Our DFT code's whole resistance differed from SIESTA's by a median 0.9%, and by at most 19%.", "lab_check": "We found no usable measurement of the resistance of a boundary or fault in such a compound. On elemental metals' clean boundaries this method missed its lab check, as in earlier studies, since real polycrystals resisted up to several times as much. These energies haven't been compared with measurements.", "geometry": {"chosen": "At random, from the boundaries with unlike planes on the two sides that fit a small periodic cell, are turned by over 15° and lie over 10° from a symmetric one. It stands for a general boundary, but isn't a draw from a real film's.", "lower grain": {"plane": "(1 0 1)", "along_x": "[1 -3 -1]"}, "upper grain": {"plane": "(-5 -1 -2)", "along_x": "[1 -3 -1]"}, "disorientation_deg": 70, "that_smallest_equivalent_rotation's_axis_from_the_boundary's_normal_deg": 18, "largest_strain_of_either_grain_in_the_plane_percent": 0.6, "r²SCAN_lattice_constants_A": [3.077, 3.077, 14.286]}, "energy_J_m2": {"r²SCAN": 1.57, "PBEsol": 1.46, "RPBE": 1.31}, "resistance": {"r²SCAN": {"specific_resistance_fOhm_m2": 2.92, "conductance_per_fOhm_m2": 0.2011, "perfect_crystal's_ballistic_conductance_per_fOhm_m2": {"lower grain": 0.481, "upper grain": 0.494}, "percent_of_channels_reflected": {"lower grain": 58.2, "upper grain": 59.3}, "percent_that_must_reflect_for_want_of_a_channel_at_the_same_wavevector_of_this_cell": {"lower grain": 5.0, "upper grain": 7.0}, "change_in_the_resistance_on_every_other_k_point_percent": -0.2}, "PBEsol": {"specific_resistance_fOhm_m2": 2.81, "conductance_per_fOhm_m2": 0.206, "perfect_crystal's_ballistic_conductance_per_fOhm_m2": {"lower grain": 0.485, "upper grain": 0.497}, "percent_of_channels_reflected": {"lower grain": 57.5, "upper grain": 58.5}, "percent_that_must_reflect_for_want_of_a_channel_at_the_same_wavevector_of_this_cell": {"lower grain": 5.0, "upper grain": 7.0}, "change_in_the_resistance_on_every_other_k_point_percent": 0.0}, "LAK": {"specific_resistance_fOhm_m2": 3.08, "conductance_per_fOhm_m2": 0.1941, "perfect_crystal's_ballistic_conductance_per_fOhm_m2": {"lower grain": 0.476, "upper grain": 0.49}, "percent_of_channels_reflected": {"lower grain": 59.2, "upper grain": 60.4}, "percent_that_must_reflect_for_want_of_a_channel_at_the_same_wavevector_of_this_cell": {"lower grain": 4.0, "upper grain": 7.0}, "change_in_the_resistance_on_every_other_k_point_percent": 0.1}}, "its_range_across_methods_as_percent_of_their_mean": 9.1, "resistivity_that_one_such_boundary_across_a_line_every_10_nm_would_add_uOhm_cm": {"r²SCAN": 29.2, "PBEsol": 28.1, "LAK": 30.8}, "resistance_over_that_of_a_wall_that_scatters_every_electron_at_random": {"r²SCAN": 1.4, "PBEsol": 1.4, "LAK": 1.5}, "copper_by_the_same_methods": {"of": "the mean of six asymmetric high-angle grain boundaries", "specific_resistance_fOhm_m2": {"r²SCAN": 0.185, "PBEsol": 0.184, "LAK": 0.19}, "this_one's_over_that": {"r²SCAN": 16, "PBEsol": 15, "LAK": 16}}, "another_form_of_this_boundary": {"about": "In r²SCAN, the highest form on which one of the searches ended, as the relaxation's mesh ranked them.", "energy_J_m2": 1.58, "specific_resistance_fOhm_m2": 3.14}, "the_boundary": {"about": "In r²SCAN, against the perfect crystal with as many atoms. An atom is disturbed if its dozen or so nearest neighbours lie, as a root mean square, over 0.25 Å from their places on either side, where one of the wrong element counts as missing.", "repeat's_area_A2": 112.5, "excess_volume_A3_per_A2": 0.29, "disturbed_atoms_per_nm2": 47.1, "thickness_of_their_layer_A": 9.6, "change_in_pairs_within_2.94_A_per_nm2": {"Al–Al": 9.8, "Al–Ru": -18.7, "Ru–Ru": 7.1}, "shortest_distances_A": {"Al–Al": {"here": 2.51, "in_the_bulk": 2.7}, "Al–Ru": {"here": 2.36, "in_the_bulk": 2.51}, "Ru–Ru": {"here": 2.58, "in_the_bulk": 3.02}}, "roomiest_hole's_distance_to_its_atoms_A": {"here": 2.18, "in_the_bulk": 1.73}}, "structure": {"repeat_in_the_plane_A": [[8.6425, 0.0, 0.0], [0.2739, 13.0108, 0.0]], "lower_crystal": {"fills_the_heights_below_A": -0.292, "vectors_A": [[-1.6737, 2.6022, 0.0], [-5.2951, -5.2043, 0.0], [0.5446, 0.3471, 3.0074]], "atoms_A": [["Al", 6.132, 3.903, 0.0], ["Al", -3.311, -2.108, 2.423], ["Al", 3.856, 2.455, 0.584], ["Ru", -0.971, -0.615, 1.824], ["Ru", 1.516, 0.962, 1.184]]}, "atoms_between_A": [["Al", 6.136, 3.896, -0.008], ["Al", 1.115, 11.711, -0.005], ["Al", 4.458, 6.505, 0.0], ["Al", 7.801, 1.3, 0.005], ["Al", 2.781, 9.114, 0.008], ["Al", 3.871, 2.458, 0.569], ["Al", 2.184, 5.062, 0.571], ["Al", 0.517, 7.671, 0.575], ["Al", 7.479, 10.271, 0.581], ["Al", 5.809, 12.86, 0.586], ["Ru", 8.474, 3.548, 1.164], ["Ru", 3.451, 11.37, 1.174], ["Ru", 1.493, 0.945, 1.176], ["Ru", 5.135, 8.763, 1.181], ["Ru", 6.796, 6.156, 1.181], ["Ru", 2.635, 7.193, 1.815], ["Ru", 4.321, 4.579, 1.827], ["Ru", 5.993, 1.975, 1.845], ["Ru", 0.955, 9.813, 1.866], ["Ru", 7.938, 12.38, 1.878], ["Al", 1.99, 3.087, 2.373], ["Al", 0.293, 5.7, 2.387], ["Al", 7.287, 8.301, 2.389], ["Al", 3.641, 0.501, 2.393], ["Al", 5.618, 10.888, 2.407], ["Al", 3.332, 9.446, 2.973], ["Al", 6.664, 4.204, 3.004], ["Al", 4.981, 6.866, 3.008], ["Al", 8.328, 1.634, 3.025], ["Al", 1.616, 12.065, 3.05], ["Al", 2.688, 5.39, 3.548], ["Al", 6.029, 0.157, 3.574], ["Al", 1.02, 8.027, 3.575], ["Al", 4.403, 2.779, 3.604], ["Al", 7.975, 10.591, 3.712], ["Ru", 0.392, 3.895, 4.125], ["Ru", 4.006, 11.728, 4.14], ["Ru", 7.326, 6.478, 4.143], ["Ru", 2.055, 1.327, 4.166], ["Ru", 5.747, 9.108, 4.167], ["Ru", 3.115, 7.523, 4.807], ["Ru", 4.824, 4.938, 4.847], ["Ru", 6.502, 2.244, 4.928], ["Ru", 1.547, 10.142, 4.949], ["Ru", 8.335, 12.763, 5.109], ["Al", 2.548, 3.477, 5.36], ["Al", 0.793, 6.089, 5.427], ["Al", 4.242, 0.756, 5.477], ["Al", 7.799, 8.433, 5.483], ["Al", 6.083, 11.472, 5.648], ["Al", 3.989, 9.708, 5.7], ["Al", 7.21, 4.452, 5.766], ["Al", 2.078, 12.536, 5.848], ["Al", 0.238, 2.055, 5.952], ["Al", 5.336, 7.261, 6.027], ["Al", 8.411, 10.665, 6.593], ["Al", 3.17, 5.77, 6.593], ["Al", 4.857, 3.147, 6.655], ["Al", 1.926, 8.417, 6.807], ["Ru", 0.974, 4.282, 7.107], ["Ru", 4.034, 11.738, 7.125], ["Ru", 2.678, 1.736, 7.149], ["Ru", 7.45, 6.43, 7.161], ["Ru", 6.184, 9.448, 7.177], ["Ru", 5.77, 0.95, 7.532], ["Al", 8.388, 12.891, 7.747], ["Ru", 5.194, 5.258, 7.929], ["Ru", 7.292, 3.464, 8.172], ["Al", 8.206, 8.448, 8.192], ["Al", 1.915, 10.998, 8.324], ["Al", 4.069, 9.482, 8.399], ["Al", 0.917, 6.332, 8.467], ["Al", 0.896, 2.234, 8.688], ["Al", 2.915, 4.25, 8.725], ["Al", 5.986, 11.768, 8.79], ["Al", 3.51, 0.394, 8.975], ["Ru", 8.252, 10.596, 9.167], ["Al", 5.065, 2.882, 9.365], ["Ru", 1.958, 8.564, 9.378], ["Al", 4.374, 7.026, 9.466], ["Al", 7.262, 1.418, 9.604], ["Ru", 0.997, -0.007, 9.793], ["Al", 6.793, 5.574, 9.891], ["Ru", 0.578, 4.341, 9.941], ["Al", 6.162, 9.461, 10.107], ["Ru", 3.73, 11.191, 10.109], ["Ru", 2.77, 2.34, 10.365], ["Ru", 5.229, 0.655, 10.695], ["Al", 2.038, 6.447, 10.788], ["Al", 8.416, 8.113, 10.798], ["Ru", 4.319, 4.917, 10.863], ["Al", 7.743, 12.193, 10.938], ["Al", 1.384, 10.6, 11.133], ["Ru", 6.899, 3.303, 11.219], ["Al", 3.726, 8.988, 11.288], ["Al", 0.542, 1.83, 11.446], ["Ru", 6.031, 7.438, 11.566], ["Al", 2.819, 0.118, 11.763], ["Ru", 8.44, 5.796, 11.926], ["Al", 5.388, 11.498, 11.956], ["Al", 2.187, 4.134, 12.033], ["Ru", 7.671, 10.022, 12.206], ["Al", 4.511, 2.652, 12.302], ["Ru", 1.595, 8.29, 12.461], ["Al", 6.807, 1.148, 12.576], ["Al", 3.888, 6.715, 12.674], ["Ru", 0.735, 12.563, 12.785], ["Al", 6.107, 5.153, 12.902], ["Ru", 3.225, 10.81, 13.041], ["Al", 8.421, 3.644, 13.206], ["Al", 5.541, 9.226, 13.293], ["Ru", 2.134, 2.052, 13.383], ["Al", 7.837, 7.739, 13.567], ["Ru", 4.639, 0.357, 13.641], ["Al", 1.476, 6.151, 13.775], ["Al", 7.231, 11.81, 13.904], ["Ru", 3.783, 4.574, 13.957], ["Al", 0.865, 10.25, 14.113], ["Ru", 6.279, 2.911, 14.251], ["Al", 3.154, 8.692, 14.386], ["Al", 8.642, 1.301, 14.507], ["Ru", 5.476, 7.096, 14.606], ["Al", 2.552, 12.766, 14.718], ["Ru", 7.954, 5.441, 14.884], ["Al", 4.816, 11.221, 14.954], ["Al", 1.667, 3.83, 15.1], ["Ru", 7.152, 9.642, 15.202], ["Al", 3.936, 2.281, 15.307], ["Ru", 1.003, 7.959, 15.461], ["Al", 6.207, 0.753, 15.559], ["Al", 3.34, 6.355, 15.697], ["Ru", 8.835, 12.167, 15.801], ["Al", 5.613, 4.823, 15.93]], "upper_crystal": {"fills_the_heights_above_A": 15.994, "vectors_A": [[-8.6425, 0.0, 0.0], [-0.2739, -13.0108, 0.0], [1.6729, 2.5307, 0.6013]], "atoms_A": [["Al", 5.613, 4.823, 15.93], ["Al", -3.826, 11.229, 14.961], ["Al", 3.338, 6.366, 15.696], ["Ru", -1.488, 9.638, 15.201], ["Ru", 1.0, 7.957, 15.457]]}}, "notes_on_the_results": {"doubts": ["In r²SCAN another form, within 0.01 J/m² of this one, resists 8% more."]}, "run_times": ["r²SCAN relaxation of the bulk, in our DFT code (5 atoms): 13 s on one H100.", "r²SCAN relaxation of the two strained crystals, in our DFT code (5 atoms): 55 s on one H100.", "search for the boundary's low forms, on the learned potentials NEP89, PET-MAD-XS and PET-MAD, 5 runs: 6,237 to 6,289 s each on 32 vCPUs (AMD EPYC, Intel Xeon).", "anneals by molecular dynamics, and relaxations with a learned potential, and not DFT, 3 runs (255 to 270 atoms): 574 to 682 s each on one shared H100.", "r²SCAN relaxation of a form of the boundary, in our DFT code, 17 runs (240 to 275 atoms): 190 to 473 s each on 16 vCPUs (AMD EPYC, AMD EPYC 9755, Intel Xeon, Intel Xeon 6975P-C).", "r²SCAN single points of the grains' perfect crystals, in our DFT code (5 atoms): 12 s on 16 vCPUs (Intel Xeon).", "r²SCAN single point of the bicrystal, in our DFT code, 2 runs (260 to 270 atoms): 75 to 76 s each on one H100.", "r²SCAN single points of the grains' perfect crystals, in our DFT code (5 atoms): 18 s on one H100.", "PBEsol relaxation of the bulk, in our DFT code (5 atoms): 146 s on 16 vCPUs (Intel Xeon).", "PBEsol single point of the bicrystal, in our DFT code (260 atoms): 55 s on one H100.", "PBEsol single points of the grains' perfect crystals, in our DFT code (5 atoms): 22 s on one H100.", "RPBE relaxation of the bulk, in our DFT code (5 atoms): 137 s on 16 vCPUs (Intel Xeon).", "RPBE single point of the bicrystal, in our DFT code (260 atoms): 48 s on one H100.", "RPBE single points of the grains' perfect crystals, in our DFT code (5 atoms): 12 s on one H100.", "r²SCAN transmission in our DFT code, 2 runs (383 to 388 atoms): 175 s each on one H100.", "PBEsol transmission in our DFT code (383 atoms): 185 s on one H100.", "LAK transmission in our DFT code (383 atoms): 232 s on one H100."]}